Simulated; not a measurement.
{"material": "amorphous As₇Se₇₃S₂₀", "family": "selector and phase-change alloys", "design": {"base": "Se", "second": "S", "second_percent": 20, "third": "As", "third_percent": 7, "fourth": null, "fourth_percent": 0}, "nominal_atomic_percent": {"As": 7.0, "S": 20.0, "Se": 73.0}, "method": "One cell of this glass, which learned potentials quenched from the melt and DFT then relaxed. One cell's values scatter about the glass's. The melts were cooled under a load, which was chosen to bring six trial glasses near their measured densities. So fast a quench leaves more disorder than a real glass has, and the composition may really crystallise or unmix. VASP then calculated the cells in r²SCAN+rVV10 at one k-point, without spin. A cell counts as relaxed if no force is over 0.15 eV/Å. A learned potential proposes how the ions follow a strain or a field, and directions in which it slides are pinned. That can leave one cell's modulus a fifth too high. The moduli are Voigt's averages, an upper bound. Neighbours are counted within 0.4 Å of the sum of their covalent radii but not across four-membered rings, and their means are over the atoms. The mean bond length averages each kind of bond's median. The formation energy is from the elements' crystals and molecules, whose runs had their own cutoff and k-meshes, with no correction. The electrons' responses are plain r²SCAN's. The spectrum is of independent electrons on a finer mesh, with the empty bands raised by HSE06's shift. Tauc's line is fitted where α is 100,000 to 400,000 per cm. The index is at 1550 nm, from that spectrum alone. The index leaves out the defects' absorption, below the Tauc gap or under 0.25 eV in r²SCAN. A nearly gapless cell's index can be a fifth from the others'.", "check_against_measurements": {"summary": "Against measurements on chalcogenide films and glasses, this method's mean error, and its root-mean-square error in a change, were: density 3% low and 4% (32 cases, and 1 with no value); Young's modulus 14% low and 20% (32 cases); index 7% high and 11% (18 cases); dielectric constant κ 4% high and 24% (8 cases, and 2 with no value); Tauc gap 22% low and 29% (27 cases). Over amorphous materials of all sorts, they were 1% high and 2% for 50 bond lengths, and 1% high and 13% for 53 coordination numbers. Between like materials the Tauc gap did no better than predicting no change. There were too few cases to judge dielectric constant κ. No formation energy or thermal conductivity was compared.", "properties": {"density": {"bar": "met", "least_change_taken_as_resolved": "10%"}, "Young's modulus": {"bar": "missed, with an error in a change of 20%, against a bar of 13% and 44% for predicting no change", "least_change_taken_as_resolved": "22%"}, "refractive index": {"bar": "missed, with an error in a change of 11%, against a bar of 3.5% and 22% for predicting no change", "least_change_taken_as_resolved": "13%"}, "mean bond length": {"bar": "missed, with an error in a change of 2.7% among films, against a bar of 2% and 22% for predicting no change", "least_change_taken_as_resolved": "4%"}, "mean coordination number": {"bar": "missed, with an error in a change of 13% (15% among films), against a bar of 10% and 69% for predicting no change", "least_change_taken_as_resolved": "17%"}}, "failed": {"Tauc gap, between like materials": "an error in a change of 29%, against a bar of 9% and 24% for predicting no change"}}, "atoms_in_the_cell": {"As": 8, "S": 20, "Se": 74}, "density_g_per_cm3": 3.887, "youngs_modulus_gpa": 11.606, "mean_coordination": 2.078, "mean_bond_length_angstrom": 2.32, "formation_energy_ev_per_atom": 0.076, "static_dielectric_constant": 7.692, "refractive_index": 2.55, "tauc_gap_ev": 1.559, "bulk_modulus_gpa": 9.934, "shear_modulus_gpa": 4.446, "electronic_dielectric_constant": 6.569, "hse06_gap_between_levels_at_gamma_ev": 1.922, "failures": [], "structure_from_the_learned_potential": {"cubic_cell_side_angstrom": 14.434, "positions_angstrom": {"As": [[9.878, 9.529, 2.08], [12.85, 8.001, 10.464], [5.999, 13.627, 12.614], [4.231, 5.12, 3.185], [7.379, 4.714, 10.974], [12.85, 12.41, 9.614], [5.732, 11.088, 8.49], [10.72, 5.808, 10.04]], "S": [[1.569, 14.245, 10.51], [12.435, 6.572, 8.75], [9.759, 12.654, 3.604], [10.565, 2.958, 3.495], [10.992, 11.043, 3.395], [11.368, 9.661, 8.023], [4.629, 12.794, 3.644], [6.43, 6.966, 13.624], [13.862, 1.472, 13.102], [3.741, 10.028, 8.104], [0.161, 6.771, 4.835], [4.314, 0.694, 12.309], [13.791, 11.895, 14.238], [1.842, 6.861, 1.786], [0.201, 8.197, 6.235], [2.673, 3.527, 3.578], [12.685, 7.297, 1.291], [10.464, 0.396, 13.306], [3.268, 1.835, 6.645], [6.142, 8.058, 2.652]], "Se": [[2.958, 2.519, 0.214], [5.959, 3.791, 12.684], [1.077, 10.598, 11.403], [11.46, 7.937, 3.025], [1.232, 3.454, 10.757], [2.923, 6.872, 11.039], [6.409, 2.399, 2.492], [1.82, 12.412, 5.061], [12.38, 0.271, 6.528], [14.203, 10.933, 1.711], [9.607, 7.475, 6.179], [7.856, 6.901, 11.946], [1.482, 13.977, 1.675], [5.507, 4.855, 9.456], [7.377, 0.646, 3.717], [7.391, 13.852, 9.554], [6.812, 10.142, 3.126], [11.277, 3.478, 10.071], [3.288, 6.614, 0.184], [2.468, 8.722, 2.893], [8.476, 11.449, 12.246], [6.581, 9.782, 10.312], [3.551, 0.628, 1.451], [2.118, 10.42, 1.373], [12.766, 5.097, 1.294], [4.286, 7.904, 7.998], [2.636, 13.389, 8.763], [6.984, 4.501, 7.665], [10.42, 14.097, 2.046], [2.157, 7.949, 12.953], [7.196, 2.178, 7.471], [14.217, 11.777, 6.091], [1.457, 3.477, 1.77], [10.828, 9.341, 10.148], [11.882, 1.179, 3.048], [0.018, 3.237, 7.547], [0.271, 10.89, 9.173], [10.339, 1.31, 7.093], [9.454, 3.383, 1.702], [8.722, 1.827, 12.817], [10.951, 3.462, 7.687], [4.181, 0.662, 8.284], [14.122, 3.556, 12.649], [11.807, 6.53, 12.073], [13.506, 0.073, 8.572], [7.269, 10.05, 6.96], [5.604, 14.271, 4.993], [12.144, 0.543, 11.945], [7.909, 1.718, 9.761], [5.97, 3.841, 4.317], [2.674, 13.598, 12.283], [1.081, 14.358, 3.926], [13.804, 3.417, 5.297], [6.809, 4.996, 0.105], [7.336, 0.507, 14.174], [5.233, 7.684, 5.861], [5.018, 10.826, 4.547], [1.069, 5.691, 10.157], [9.201, 12.481, 10.187], [3.433, 6.329, 5.093], [10.179, 11.855, 13.824], [11.091, 4.122, 0.038], [13.626, 10.232, 12.772], [4.768, 9.66, 11.866], [11.415, 11.837, 7.745], [7.951, 6.814, 2.742], [8.381, 5.904, 4.879], [13.482, 9.826, 5.099], [10.82, 9.627, 14.284], [2.34, 3.645, 7.476], [12.773, 5.489, 5.108], [4.966, 12.473, 0.05], [5.649, 10.259, 13.949], [8.132, 7.995, 7.901]]}}, "structure_relaxed_by_dft": {"cubic_cell_side_angstrom": 14.465, "positions_angstrom": {"As": [[9.904, 9.582, 1.943], [12.771, 8.125, 10.457], [6.02, 13.714, 12.632], [4.21, 5.058, 3.226], [7.224, 4.608, 11.054], [12.95, 12.499, 9.597], [5.714, 11.053, 8.608], [10.697, 5.777, 10.13]], "S": [[1.585, 14.364, 10.585], [12.321, 6.677, 8.77], [9.882, 12.673, 3.529], [10.607, 2.984, 3.388], [11.059, 11.028, 3.324], [11.251, 9.786, 8.12], [4.554, 12.782, 3.813], [6.553, 7.008, 13.684], [13.991, 1.537, 13.228], [3.741, 9.979, 8.072], [0.206, 6.823, 4.756], [4.308, 0.768, 12.43], [13.876, 11.87, 14.205], [1.834, 6.933, 1.789], [0.298, 8.21, 6.199], [2.509, 3.602, 3.624], [12.704, 7.326, 1.277], [10.62, 0.421, 13.281], [3.242, 1.782, 6.621], [6.051, 8.029, 2.659]], "Se": [[2.99, 2.524, 0.28], [5.732, 3.896, 12.811], [1.115, 10.625, 11.345], [11.283, 7.82, 2.908], [1.281, 3.479, 10.802], [2.943, 6.846, 11.081], [6.378, 2.395, 2.393], [1.703, 12.46, 5.132], [12.397, 0.343, 6.49], [14.295, 10.958, 1.658], [9.557, 7.463, 6.191], [7.915, 6.774, 11.965], [1.483, 14.007, 1.7], [5.397, 4.793, 9.474], [7.401, 0.606, 3.537], [7.582, 13.722, 9.451], [6.724, 10.11, 3.176], [11.438, 3.486, 10.122], [3.266, 6.587, 0.19], [2.533, 8.764, 2.875], [8.474, 11.535, 12.35], [6.571, 9.699, 10.387], [3.551, 0.673, 1.593], [2.198, 10.519, 1.405], [12.783, 5.128, 1.199], [4.297, 7.856, 8.061], [2.61, 13.467, 8.835], [6.92, 4.438, 7.717], [10.604, 14.109, 1.969], [2.139, 7.909, 12.992], [7.085, 2.118, 7.515], [14.117, 11.773, 6.077], [1.423, 3.558, 1.735], [10.704, 9.439, 10.251], [11.971, 1.215, 2.986], [0.018, 3.28, 7.563], [0.266, 10.91, 9.137], [10.365, 1.372, 7.135], [9.485, 3.413, 1.61], [8.85, 1.805, 12.743], [11.003, 3.516, 7.753], [4.184, 0.655, 8.281], [14.252, 3.624, 12.722], [11.841, 6.599, 12.103], [13.601, 0.112, 8.484], [7.42, 10.167, 7.17], [5.734, 14.278, 4.953], [12.358, 0.575, 12.002], [7.9, 1.622, 9.771], [5.955, 3.745, 4.307], [2.693, 13.687, 12.357], [0.968, 14.368, 3.943], [13.77, 3.447, 5.318], [6.757, 5.016, 0.145], [7.442, 0.548, 14.134], [5.309, 7.578, 5.96], [5.077, 10.847, 4.718], [1.102, 5.697, 10.145], [9.351, 12.424, 10.274], [3.458, 6.363, 5.094], [10.239, 11.861, 13.875], [11.077, 4.221, 14.394], [13.77, 10.13, 12.788], [4.787, 9.649, 11.966], [11.372, 11.951, 7.826], [7.912, 6.865, 2.753], [8.302, 5.911, 4.873], [13.468, 9.76, 5.132], [10.928, 9.621, 14.22], [2.352, 3.621, 7.427], [12.845, 5.564, 5.102], [5.027, 12.557, 0.06], [5.685, 10.322, 14.016], [8.142, 7.966, 7.946]]}}, "run_times": ["melt and quench on a learned NEP in LAMMPS, and an anneal on PET-MAD-S 1.6, 6 runs (98 to 102 atoms): 983 to 1,191 s each on 4 vCPUs (AMD EPYC).", "r²SCAN+rVV10 relaxation in VASP, 6 runs (98 to 102 atoms): 874 to 10,057 s each on 16 vCPUs (AMD EPYC, Intel Xeon).", "r²SCAN response to a field in VASP, 4 runs (98 to 102 atoms): 1,195 to 3,200 s each on 16 vCPUs (AMD EPYC, Intel Xeon).", "r²SCAN+rVV10 force constants in VASP, 4 runs (98 to 102 atoms): 750 to 1,534 s each on 16 vCPUs (AMD EPYC).", "r²SCAN+rVV10 elastic constants in VASP, 6 runs (98 to 102 atoms): 1,247 to 3,764 s each on 16 vCPUs (AMD EPYC).", "HSE06 levels in VASP, 4 runs (98 to 102 atoms): 189 to 258 s each on 16 vCPUs (AMD EPYC).", "r²SCAN optical spectrum in VASP, 4 runs (98 to 102 atoms): 730 to 1,911 s each on 16 vCPUs (AMD EPYC)."]}